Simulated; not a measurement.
{"formula": "Li2TcBr6", "space_group": "R-3", "property": "orbital make-up of the electronic states", "method": {"name": "r²SCAN+rVV10, with Löwdin's projections of the states", "program": "our DFT code", "known_error": "In our tests on 61 crystals, our DFT code and VASP agreed within 0.05 eV on a centre and 1 point on a share nine times in ten, but another choice of orbitals often changes a share by 10 to 60% of itself, and typically moves a centre by 0.1 eV, or by 0.3 for an early metal's d and 0.7 for a metal's p."}, "notes": ["Our DFT code projects the states on free atoms' orbitals, made orthogonal by Löwdin's method, and our own script averages over energy, so counts and shares are approximate.", "A shell's centre is the mean energy of the middle 80% of its filled states, over all its element's atoms, and its marks are the means around their 10% and 90% points. Its count includes its share of the bonds, so a formally empty shell has one too.", "Energies are from the valence-band top, and states are counted down to −12 eV, or −17 for Br 4p. A shell may have gaps between its marks, so its centre is a mean and needn't be a level. Weight in a distant band can pull a mark far out, and the centre too.", "The shares of the highest filled and the lowest empty state are means over any states that are degenerate with them. Those within 0.3 eV can differ, since a flatter band nearby can outweigh that state.", "The rest of the states lies in shells that aren't named, such as most elements' outer s, or in no orbital, as between the atoms. Most metals' empty p shells aren't projected on, so their neighbours' counts and shares take in part of that weight.", "These states are calculated without spin–orbit coupling, which would split Br 4p.", "The remaining notes are on the crystal's structure and ground state.", "Without a U, the gap in r²SCAN+rVV10 of a compound with moments on an open d shell can be several times too narrow.", "r²SCAN+rVV10 can choose the wrong magnetic order, or give one to a crystal that really has none."], "values": {"filled_shells": {"Tc 4d": {"electrons_per_atom": 5.3, "centre_eV": -2.66, "lower_mark_eV": -3.8, "upper_mark_eV": -0.3}, "Br 4p": {"electrons_per_atom": 5.4, "centre_eV": -1.78, "lower_mark_eV": -3.6, "upper_mark_eV": -0.4}}, "shares_within_0.3_eV_of_the_valence_band_top_percent": {"Br 4p": 75, "Tc 4d": 24, "the rest": 1}, "shares_within_0.3_eV_of_the_conduction_band_bottom_percent": {"Tc 4d": 79, "Br 4p": 19, "the rest": 3}, "shares_of_the_highest_filled_state_percent": {"Br 4p": 67, "Tc 4d": 32, "the rest": 1}, "shares_of_the_lowest_empty_state_percent": {"Tc 4d": 81, "Br 4p": 15, "the rest": 4}}, "structure": {"cell": {"a": 6.546, "c": 18.326}, "sites": [["Li", "6c", 0, 0, 0.3319], ["Tc", "3a", 0, 0, 0], ["Br", "18f", 0.0038, 0.3155, 0.0801]], "relaxed_in": "r²SCAN+rVV10", "starting_structure": "a calculated one, made by putting other elements into a structure from the Materials Project or the Crystallography Open Database and relaxing it with the learned potential PET-OMat"}, "ground_state": {"method": "r²SCAN+rVV10", "program": "our DFT code", "energy_above_hull_meV_per_atom": 0, "magnetic_order": "antiferromagnetic"}, "run_times": {"this_property": ["Our DFT code, r²SCAN+rVV10 single point with density of states (18 atoms, 48 k-points, 432-point k-mesh for the density of states, spin-polarised): 2.6 min on 16 vCPUs (Intel Xeon)."]}}